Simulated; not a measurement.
{"formula": "Tb3Cu3Sb4", "space_group": "I-43d", "property": "point defect", "of": {"defect": "Sb vacancy"}, "method": {"name": "DD-RSH-CAM supercell at one k-point, with the atoms held where r²SCAN left them after a search in PBEsol, and corrected for its size", "program": "VASP 6.6.1, with our DFT code for the band gap and the permittivities, and pydefect 0.10.1 for the correction", "known_error": "Seven anion vacancies' levels were 0.2 eV from measured ones on average."}, "notes": ["Charges from +3 to −3 were calculated, in a supercell of 60 atoms whose images lie 9.6 Å apart. There, at one mean-value k-point, away from Γ, VASP relaxed 20 defect structures with PBEsol, and then, with r²SCAN, the best at each charge that the defect held. A relaxation stops, often at its first step in the second functional, once it is predicted to gain under 4 meV more in the first or 8 meV in the second, and that gain is counted. One that runs out of steps may have up to 50 meV left. The size correction (after Kumagai and Oba) uses a static permittivity of 27, from our DFT code's perturbation theory with r²SCAN. That functional gives this crystal a direct gap of only 0.46 eV, so the permittivity is a rough one, from a coarse k-mesh that avoids the points of high symmetry.", "The remaining notes are on the crystal's structure and ground state.", "Tb is calculated as trivalent, with its 4f electrons held in the core, so their moment and levels are left out. Its PAW file is pslibrary's, regenerated with an added f projector that was set by agreement with VASP.", "With spin–orbit coupling a gap in r²SCAN is usually too narrow, so it needn't be nearer the real one than the gap without.", "The ground state's values with spin–orbit coupling are our DFT code's without it, plus the changes that VASP finds in r²SCAN, since our DFT code can't add it with our PAW files that hold 4f electrons in the core."], "caution": "Some of these results are doubtful; see the notes after them.", "structure": {"cell": {"a": 9.564}, "sites": [["Tb", "12a", 0.375, 0, 0.25], ["Cu", "12b", 0.875, 0, 0.25], ["Sb", "16c", 0.0787, 0.0787, 0.0787]], "relaxed_in": "r²SCAN", "starting_structure": "a calculated one from the Materials Project"}, "values": {"host_band_gap_eV": 0.36}, "ground_state": {"method": "r²SCAN", "program": "our DFT code", "energy_above_hull_meV_per_atom": 0, "magnetic_order_without_4f_moments": "none"}, "notes_on_the_results": {"notes": ["VASP then ran DD-RSH-CAM on six of the defect's structures and on the perfect cell, with the atoms held. Those are the states that were stable in r²SCAN or might become so, and the hybrid hasn't tested any other charge. The valence-band top is the perfect cell's highest level, moved by r²SCAN's step from its k-point to the true top, and the gap of 0.4 eV is DD-RSH-CAM's by our DFT code. These values leave out spin–orbit coupling, which narrows the ground state's gap by 0.10 eV. The 4f electrons of Tb are held in the core, so any band edge, level or trapping that they would bring is left out. DD-RSH-CAM's share of exact exchange falls from 100% at short range to 4% at long range, which is the inverse of the crystal's electronic permittivity, and is half way between at 0.4 Å. In our tests DD-RSH-CAM gives Cu₂O its measured gap, but makes those of CuCl, CuBr and CuI 0.5 to 0.8 eV too wide.", "At a charge of +1 it was run only without spin, between two states that have spin. So a lower state there may have been missed, and the level that skips it isn't settled.", "A carrier is widely spread in the hybrid. In so small a cell its exchange with itself and the size correction then make its level too deep, so that isn't settled.", "As the Fermi level rises through the gap, the defect's charge seems to go from +2 to 0. (+2/0) isn't settled, and came out 0.01 eV above the valence-band top and 0.35 eV below the conduction-band bottom. It takes more than one electron at once, but there the charge +1 lies 0.07 eV higher, so near that a negative U isn't shown. No negative state was found to be stable in the gap (though the crossing (0/−1) lies only 0.10 eV inside the conduction band).", "Counting from the valence-band top, the study from r²SCAN's energies, in HSE06's gap of 0.6 eV, has (+1/0) at 0.05 eV; (0/−1) at 0.28 eV. That puts (+1/0) 0.52 eV and (0/−1) 0.30 eV below HSE06's conduction-band bottom.", "At a charge of +2, with one unpaired electron and 42% of the atoms' spin on four Tb, its 3 nearest Cu (at first 2.65 Å away) move about 0.1 Å outwards. At a charge of 0, with one unpaired electron, one Cu atom nearby moves 2.9 Å, into the empty site, and then has 2 Cu at 2.45 to 2.49 Å and 5 Tb at 2.90 to 3.47 Å.", "At a charge of +2 a carrier has a wide orbital, which in so small a cell gains up to 0.08 eV too much by exchange with itself, so it may be bound that much less.", "That near the valence-band top, and at so high a charge, (+2/0) may not lie in the gap at all, given the error of the correction for the cell's size.", "At a charge of 0 it has in effect become Cu on Sb's site beside a vacancy of Cu. No barrier to that change was calculated, so a plain vacancy may persist, with other levels. Only the nearest neighbours are listed, so longer bonds may be left out.", "The remaining notes are on the crystal's structure and ground state.", "The ground state's band edges weren't searched for again with spin–orbit coupling, so its gap with that may be too wide.", "Without spin–orbit coupling, a narrow gap in r²SCAN of a compound of Sb, Te, Hg or Tl can be too wide as well as too narrow."]}, "run_times": {"this_property": ["Our DFT code, r²SCAN DFPT permittivity and Born charges with their ground state, 2 runs (20 atoms): 3.7 min (5×5×5 k-mesh, 10×10×10 k-mesh for the field's response in a reduced basis) and 4.4 min (3×3×3 k-mesh) on 16 vCPUs (AMD EPYC).", "Our DFT code, RPA@r²SCAN dielectric matrix at one q-point with its ground state (20 atoms, 1 k-point, 1,825 empty bands, 150 eV screening cutoff): 74 s on 16 vCPUs (Intel Xeon).", "Our DFT code, DD-RSH-CAM single point (20 atoms, 32 k-points): 2.6 min on 16 vCPUs (AMD EPYC).", "Our DFT code, DD-RSH-CAM's screened stand-in single point with band energies (20 atoms, 32 k-points, bands at 1 k-point): 2.3 min on 16 vCPUs (AMD EPYC).", "Our DFT code, r²SCAN single point (20 atoms, 3×3×3 k-mesh): 27 s on 4 vCPUs (Intel Xeon).", "Our DFT code, HSE06 single point with band energies (20 atoms, 32 k-points, bands at 1 k-point): 5.8 min on 16 vCPUs (Intel Xeon).", "Our DFT code, r²SCAN single point with band energies (20 atoms, 4×4×4 k-mesh, bands at 4 k-points): 62 s on 4 vCPUs (Intel Xeon).", "Our DFT code, r²SCAN DFPT Γ-point phonons with their ground state (20 atoms, 3×3×3 k-mesh): 13 min on 16 vCPUs (AMD EPYC).", "pydefect, finite-size charge corrections, 29 runs: 2 to 4 s each on 4 vCPUs, summing to 80 s.", "Its runs, timed or not, include those on the perfect crystal, and the semilocal search for the defect's structures."]}}